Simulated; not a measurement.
{"formula": "Y8GaAl2", "space_group": "C2/m", "property": "Bader charges", "method": {"name": "r²SCAN, with Bader's analysis of the density", "program": "our DFT code", "known_error": "In our tests on over 100 crystals, our DFT code's and VASP's mean charges of an element differed by 0.01 e in the median, and by about 0.3 e at most, in perchlorates, where our DFT code's match a calculation with all the electrons."}, "notes": ["Sites are numbered by element in the order of the structure's list, and are given only where an element's atoms differ by 0.05 e or more.", "A Bader charge is not an oxidation state: in a salt it's usually smaller, and in an alloy it also counts how the atoms share the space.", "Our own script averages the atoms' charges, and gives any maximum of the density on a bond between two like atoms of a non-metal or metalloid to those atoms.", "Electrons between the atoms, as in an electride, count as an atom's unless the density has a maximum there."], "caution": "The crystal's structure or ground state is in some doubt; see the notes after the results.", "structure": {"cell": {"a": 18.767, "b": 5.066, "c": 6.725, "beta": 104.58}, "sites": [["Y", "4i", 0.0918, 0, 0.4598], ["Y", "4i", 0.1564, 0, 0.9768], ["Y", "4i", 0.2896, 0, 0.6912], ["Y", "4i", 0.4773, 0, 0.2228], ["Ga", "2a", 0, 0, 0], ["Al", "4i", 0.316, 0, 0.2548]], "relaxed_in": "r²SCAN", "starting_structure": "a calculated one from the Alexandria database"}, "values": {"mean_charges_e": {"Y": 0.98, "Ga": -2.7, "Al": -2.58}, "charges_of_unlike_sites_e": {"Y1": 0.95, "Y2": 1.05, "Y3": 1.08, "Y4": 0.85}, "mean_basin_volumes_Å3": {"Y": 23.2, "Ga": 41.0, "Al": 41.5}}, "ground_state": {"method": "r²SCAN", "program": "our DFT code", "energy_above_hull_meV_per_atom": 64, "magnetic_order": "ferromagnetic"}, "notes_on_the_results": {"notes": ["The remaining notes are on the crystal's structure and ground state.", "DFT often gives a metal weak moments that the real one lacks, so this one's may not be real."]}, "run_times": {"this_property": ["Our DFT code, r²SCAN single point with Bader charges, 2 runs (11 atoms, 336 k-points, spin-polarised): 89 s to 8.7 min each on 16 vCPUs (AMD EPYC)."]}}